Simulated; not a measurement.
{"formula": "MgBe2N2", "space_group": "P-3m1", "property": "Seebeck coefficient against doping and temperature", "of": {"carriers": "holes"}, "method": {"name": "Boltzmann equation at a constant relaxation time, on r²SCAN's bands with spin–orbit coupling", "program": "The DFT code and BoltzTraP2 26.3.1", "known_error": "In our only tests with gaps over 1 eV in r²SCAN, on three oxides and TiCoSb, whose gaps reach 2.2 eV, it fell short of all 14 measured coefficients, typically by a third."}, "notes": ["BoltzTraP2 interpolated the bands from 331 k-points that symmetry leaves distinct, and misses further points near the edges by about 1 meV.", "Each mass is that of one parabolic band with as many holes and the same conductivity or Seebeck coefficient.", "The values without an axis are for grains of all orientations side by side.", "While one sign of carrier conducts, the coefficient depends on how the relaxation time changes with energy, and not on its length. The second set of values has scattering in proportion to the density of states, which in doped crystals missed measurements by more, nearly always falling short, and sometimes had the wrong sign.", "Doping only moves the Fermi level in the static crystal's bands, which is crude at 10²¹ per cm³. Phonon drag and polarons are left out, and whether the crystal can be so doped or so heated isn't calculated.", "The remaining notes are on the crystal's structure and ground state.", "The gap in r²SCAN is typically 20 to 30% too narrow, by our tests."], "caution": "Some of these results are doubtful; see the notes after them.", "values": {"net_doping_per_cm3": [1e+18, 1e+19, 1e+20, 1e+21], "seebeck_coefficient_microvolt_per_K": {"300 K": [606, 408, 217, 67], "600 K": [695, 497, 301, 127], "900 K": [751, 553, 356, 175]}, "seebeck_coefficient_with_scattering_by_density_of_states_microvolt_per_K": {"300 K": [544, 349, 171, 39], "600 K": [640, 442, 248, 78], "900 K": [691, 493, 297, 118]}, "seebeck_coefficient_by_axis_microvolt_per_K": {"a": {"300 K": [608, 410, 219, 69], "600 K": [697, 499, 303, 127], "900 K": [751, 553, 356, 172]}, "c": {"300 K": [592, 395, 204, 56], "600 K": [682, 484, 288, 125], "900 K": [755, 557, 362, 194]}}, "conductivity_over_relaxation_time_1e18_per_ohm_m_s": {"300 K": [0.021, 0.21, 2.1, 21], "600 K": [0.021, 0.21, 2.1, 21], "900 K": [0.02, 0.2, 2.0, 20]}, "conductivity_over_relaxation_time_by_axis_1e18_per_ohm_m_s": {"a": {"300 K": [0.026, 0.26, 2.7, 28], "600 K": [0.027, 0.27, 2.7, 27], "900 K": [0.027, 0.27, 2.6, 26]}, "c": {"300 K": [0.0098, 0.098, 0.96, 8.1], "600 K": [0.0088, 0.088, 0.87, 7.7], "900 K": [0.0083, 0.083, 0.83, 7.9]}}, "fermi_level_below_the_valence_band_top_eV": {"300 K": [-0.11, -0.05, 0.02, 0.16], "600 K": [-0.28, -0.16, -0.03, 0.14], "900 K": [-0.47, -0.29, -0.11, 0.11]}, "conductivity_mass_in_electron_masses": {"300 K": [1.4, 1.4, 1.3, 1.3], "600 K": [1.3, 1.3, 1.3, 1.4], "900 K": [1.4, 1.4, 1.4, 1.4]}, "seebeck_mass_in_electron_masses": {"300 K": [2.4, 2.4, 2.4, 2.3], "600 K": [2.4, 2.4, 2.4, 2.4], "900 K": [2.5, 2.5, 2.5, 2.6]}, "highest_power_factor_over_relaxation_time_1e10_W_per_m_K2_s": {"300 K": 12, "600 K": 33, "900 K": 60}, "doping_at_that_power_factor_per_cm3": {"300 K": 3e+20, "600 K": 1e+21, "900 K": 1e+21}, "seebeck_coefficient_at_that_power_factor_microvolt_per_K": {"300 K": 129, "600 K": 127, "900 K": 175}, "gap_of_these_bands_eV": 4.77}, "structure": {"cell": {"a": 2.939, "c": 5.06}, "sites": [["Mg", "1a", 0, 0, 0], ["Be", "2d", "1/3", "2/3", 0.3721], ["N", "2d", "1/3", "2/3", 0.7226]], "relaxed_in": "r²SCAN", "starting_structure": "a measured one from the Crystallography Open Database"}, "ground_state": {"method": "r²SCAN", "program": "dft", "energy_above_hull_meV_per_atom": 0, "magnetic_order": "none"}, "notes_on_the_results": {"notes": ["The bands have a gap of 4.77 eV, against a gap of 4.78 eV without spin–orbit coupling.", "Within 0.3 eV of their top, the valence bands have maxima at Γ (one valley, shared by 2 bands).", "The highest power factor is sought among the dopings of 10¹⁷ to 10²¹ per cm³ that give the coefficient the carriers' own sign, and leave the Fermi level within 0.5 eV of the gap. At 600 and 900 K it is still rising at one of those limits."]}, "run_times": {"this_property": ["r²SCAN+SOC single point with band energies, 2 runs (5 atoms, 320 k-points): 10 s (bands at 57 k-points) and 14 s (bands at 147 k-points) on 4 vCPUs (AMD EPYC).", "r²SCAN+SOC single point with band energies (5 atoms, 320 k-points, bands at 167 k-points): 5 s on 16 vCPUs (AMD EPYC).", "BoltzTraP2, band interpolation and Boltzmann transport (5 atoms, 5 bands, 331 irreducible k-points): 12 s on 4 vCPUs (AMD EPYC).", "BoltzTraP2, band interpolation and search for valleys (5 atoms, 5 bands, 331 irreducible k-points): 10 s on 4 vCPUs (AMD EPYC).", "Together these used 4.4 vCPU-minutes."]}}